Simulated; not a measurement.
{"formula": "Ba2Pd5Zn12", "space_group": "R-3m", "property": "electric field gradients and quadrupole couplings", "method": {"name": "r²SCAN", "program": "our DFT code", "known_error": "In our tests on 74 crystals, 83 quadrupole couplings of various elements lay typically 10% from the measured ones, and within 25% four times in five, though small ones can be far off."}, "notes": ["The gradients are for atoms at rest. Vzz is the tensor's principal value of largest size. A coupling is the size of eQVzz/h, for the isotope's tabulated quadrupole moment Q (Stone, IAEA, INDC(NDS)-0833, 2021). A site's number counts its element's sites in the structure's order."], "caution": "Some of these results are doubtful; see the notes after them.", "structure": {"cell": {"a": 9.473, "c": 13.078}, "sites": [["Ba", "6c", 0, 0, 0.3503], ["Pd", "6c", 0, 0, 0.1047], ["Pd", "9d", 0.5, 0, 0.5], ["Zn", "18f", 0.2746, 0, 0], ["Zn", "18h", 0.152, 0.848, 0.1774]], "relaxed_in": "r²SCAN", "starting_structure": "a calculated one from the Alexandria database"}, "values": {"sites": {"Ba": {"Vzz_1e21_V_per_m2": 6.81, "asymmetry": 0.0, "isotope": "137Ba", "quadrupole_coupling_size_MHz": 38.9, "highest_NQR_line_MHz": 19.4}, "Pd1": {"Vzz_1e21_V_per_m2": 5.94, "asymmetry": 0.0, "isotope": "105Pd", "quadrupole_coupling_size_MHz": 94.8, "highest_NQR_line_MHz": 28.4}, "Pd2": {"Vzz_1e21_V_per_m2": -4.04, "asymmetry": 0.43, "isotope": "105Pd", "quadrupole_coupling_size_MHz": 64.5, "highest_NQR_line_MHz": 18.7}, "Zn1": {"Vzz_1e21_V_per_m2": -5.61, "asymmetry": 0.29, "Vzz_axis": "at 13° to its shortest bond (to Pd)", "isotope": "67Zn", "quadrupole_coupling_size_MHz": 16.6, "highest_NQR_line_MHz": 4.88}, "Zn2": {"Vzz_1e21_V_per_m2": -3.51, "asymmetry": 0.88, "Vzz_axis": "at right angles to c", "isotope": "67Zn", "quadrupole_coupling_size_MHz": 10.4, "highest_NQR_line_MHz": 2.79}}}, "ground_state": {"method": "r²SCAN", "program": "our DFT code", "energy_above_hull_meV_per_atom": 87, "magnetic_order": "none"}, "notes_on_the_results": {"notes": ["The gradient at Pd1 and Pd2 is what is left of large parts that cancel. In our repeats of gradients over 0.3 × 10²¹ V/m² that passed our other checks, our DFT code's and VASP's sizes differed by over a quarter at 3 of 36 sites of Pd and 12 of 55 of Pt.", "At Ba, Pd1 and Pd2, a coarser mesh of k-points may change the gradient by up to a quarter, or by 0.04 × 10²¹ V/m² where it is small.", "Where the asymmetry is near 1, Vzz's sign and axis say little."]}, "run_times": {"this_property": ["Our DFT code, r²SCAN single point with electric field gradients, 2 runs (19 atoms): 28 s (7×7×7 k-mesh) and 49 s (9×9×9 k-mesh) on 16 vCPUs (Intel Xeon)."]}}